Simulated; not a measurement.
{"defect": "a dangling bond on Si, backed by three Si (a model of the Pb1 centre)", "passivant": "As in place of the Si", "place": "0.7 Å into the Si from interface 2, Si(001) under SiO₂", "stack": "SiO₂ on Si(001)", "series": ["one dangling bond's passivants (at H136, a dangling bond on Si, backed by three Si (a model of the Pb1 centre)) in a stack of SiO₂ on Si(001), by the passivant", "As in place of the Si on the dangling bonds in a stack of SiO₂ on Si(001)"], "model": "The clean cell has 258 atoms and is 12.2 × 12.2 Å in the plane. It repeats 18 Å of Si and 12 Å of amorphous SiO₂, with no vacuum. In the plane the Si has r²SCAN's lattice constant (a = 5.444 Å). The film is one small, fully bonded network of about 2.3 g/cm³, which stands in for the glass. The channel's atoms with one, two and three bonds to O number 2, 6 and 2 at interface 1, and 4, 5 and 2 at interface 2. The cell is one of 48 networks that were annealed by switching bonds under a model of springs, with six H atoms on chosen sorts of site. The learned potential PET-MAD relaxed the lowest, and r²SCAN chose among eight for a low energy, a clean gap, a small field in the channel and a usual density. The cell was aged until 47 anneals and pushes with PET-MAD proposed nothing that r²SCAN put 0.01 eV lower. r²SCAN then relaxed its atoms and its period. A real interface has many local structures, and this is only one.", "method": "Plane-wave PAW DFT in our DFT code, with waves that fade out about a cutoff of 510 eV and end at 561, the one k-point (¼, ¼, ¼) and 0.01 eV of Gaussian smearing. The meta-GGA r²SCAN and the screened hybrid HSE06 each relaxed all the atoms, at a fixed lattice. The learned potential PET-MAD, which knows no charge, relaxed 12 starts of the bare defect and 15 with the passivant, and proposed their forms. Rough neutral single points, and then the relaxed states' orbitals, suggested which charges could be stable with the Fermi level between about -1.6 and 2.7 eV on HSE06's scale below. No charge past ±4 was tried, nor past ±2 in a cell that differs from the clean one only by an O atom or an added H. r²SCAN relaxed the likeliest forms, and any that were built by rule, with the charge +1, 0 or −1 when bare and 0, −1 or −2 with the passivant. HSE06 relaxed the lowest of them, and further starts. Each charge's lowest state was then solved again with a free spin and a search for lower electronic states. A charge counts only if it stays at the defect, and its periodic images are removed by this study's own solution of Komsa and Pasquarello's model for layered dielectrics. The single points are only of the charges that HSE06 holds. So small a cell can't show a shallow level. A layer's band edges are calculated apart, in the same functional on a k-mesh, and lined up by the potential at its inner atoms. They are the bulk material's, and lack a thin layer's confinement, though a monolayer's are those of the lone sheet. A crystal's have r²SCAN's shift from spin–orbit coupling, which nothing else has, and a glass's lie in the tails of its bands. No energy has vibrations or temperature.", "known_errors": "Against 10 measured activation energies of H₂'s reaction with dangling bonds and of the H's loss, with zero-point terms, HSE06 was 0.35 eV off on average (16% of their size). That missed our marks, but beat predicting no change between like cases. The others' mean misses were: HISS 0.36 eV (17%), r²SCAN 0.39 eV (18%). At the Si and Ge of a channel, its barriers counted from H₂ in the gas were on average 0.33 eV too low (21%), and its energies to free an H atom 0.48 eV too high (18%). Some of the measured barriers count from H₂ dissolved in the oxide, which could move that first error by 0.1 eV (6%) either way. Those are all in Si, SiGe, SiC or SiO₂, and no other material's, passivant's or step's energy was checked. r²SCAN's anharmonic X–H stretches were on average 2.6% from 12 measured ones, some of them on free surfaces. That failed our check, as it did no better between like cases than predicting no change. Against 10 measured levels of dangling bonds at Si and SiC under SiO₂, HSE06 was 0.58 eV off on average (28% of the gap). That failed our check, as it did no better between like cases than predicting no change. On Si its +1/0 levels were on average 0.31 eV too low (28%), and its 0/−1 levels 0.13 eV too high (12%). On SiC those of a C adatom over a second-layer C, which may not be the measured centre, were 2.01 eV too high (62%). Against 46 measured levels of main-group defects in bulk crystals, placed in the middle of such stacks' channels, HSE06 gave a value for 43, and was 0.13 eV off on average (7% of the gap). That missed our marks, but beat predicting no change between like cases. Against 24 measured levels of transition metals placed likewise, HSE06 was 0.18 eV off on average (13% of the gap). That passed our check. Against 9 measured levels in insulators, which are less surely assigned, HSE06 gave a value for 7, and was 0.54 eV off on average (8% of the insulator's calculated gap), mostly too low. That missed our marks, but beat predicting no change between like cases. Against 36 measured valence offsets at insulators, HSE06 was 0.73 eV off on average (36% of their size), mostly too low. That missed our marks, but beat predicting no change between like cases. HSE06's isotropic hyperfine couplings were a median of 22% from 9 measured ones. That missed our marks, but beat predicting no change between like cases. This stack's HSE06 barrier for holes from Si into amorphous SiO₂, as a mean over its interfaces, is 0.74 eV (17%) under the median of 4 laboratories' measurements. This stack's HSE06 barrier for electrons from the valence edge of Si into amorphous SiO₂, as a mean over its interfaces, is 0.49 eV (12%) under the median of 2 laboratories' measurements. A 4×4 k-mesh moved r²SCAN's formation energies of seven defects by up to 0.03 eV (about 1%) in a stack on Si that is 12 Å wide, and a Si vacancy's by 0.18 eV (about 5%) in one of 11 Å. The search for forms had one round unless the method says two, and it can miss a lower one, above all in a glass. After one round, a harder search put some charge over 0.1 eV lower in r²SCAN in 18 of 70 random defects, by 0.55 eV on average (19% of those formation energies) and up to 1.3. After two, a third round did so in 8 of 50 others, by 0.47 eV on average (23% of those formation energies) and up to 1.0. A state with fewer than two unpaired electrons had our DFT code's light search for lower electronic states, and its standard one lowered none of 180 such states. In 139 defects, VASP's r²SCAN levels on the same structures differed by 0.02 eV on average (0.8% of the first layer's HSE06 gap). In 73 cases drawn at random, a wider search from another seed found a passivated form over 0.1 eV lower in r²SCAN for 21, by up to 3.44 eV (74% of its binding energy). In 69 cases, VASP's r²SCAN binding energy on the same structures differed by 0.03 eV on average (0.5%).", "notes": ["Bare: At a level outside the gap of Si, one of the two charges would in time give its carrier to those bands. It stays at the defect here, since this thin cell's gap is wider or its own atoms hold it.", "With the passivant: Other charges were tried only in r²SCAN, which gave none that HSE06 took up. This cell can't show a shallow level."], "conventions": "Edges, levels and orbitals count from each functional's own valence edge of Si, where that layer comes nearest to the bare defect. A built-in field makes that edge vary with depth, which moves any energy that changes the charge. A binding energy is what it takes to remove the passivant, and a reaction energy is negative where passivation gives energy off. A solid element has its r²SCAN structure, with rVV10 for As, a dense k-mesh, and no spin unless it's Cr, Mn, Fe, Co or Ni. An energy at an edge or at mid-gap has the Fermi level there in Si, and each defect in its lowest held charge. Atoms keep their numbers in the clean stack, added ones follow those, and z runs across the layers. Each near atom is at its periodic image nearest the defect, so a bond may cross the cell's edge. An IAO charge is an atom's charge in our DFT code's intrinsic atomic orbitals.", "band_edges_eV": {"HSE06": {"Si": {"valence": 0.0, "conduction": 1.13}, "amorphous SiO₂": {"valence": -3.86, "conduction": 3.61}}, "HISS": {"Si": {"valence": 0.0, "conduction": 1.41}, "amorphous SiO₂": {"valence": -4.38, "conduction": 4.17}}, "TASK": {"Si": {"valence": 0.0, "conduction": 1.0}, "amorphous SiO₂": {"valence": -3.65, "conduction": 4.84}}, "r²SCAN": {"Si": {"valence": 0.0, "conduction": 0.76}, "amorphous SiO₂": {"valence": -3.27, "conduction": 3.1}}, "G₀W₀ from HSE06, in the bulk crystal, on HSE06's scale, with no like correction to the defect's levels": {"known_error": "G₀W₀'s edges aren't shown to be better than the hybrids'. It has no vertex terms or vibrations, its gap of Si is 1.41 eV, or 26% over the 1.12 measured at room temperature, and a start from r²SCAN made seven crystals' gaps 6 to 15% narrower.", "Si": {"valence": -0.55, "conduction": 0.86}}}, "reaction_energy_at_mid-gap_eV": {"exchanging atoms with grey As and Si": {"HSE06": -1.45, "HISS": -1.52, "r²SCAN": -1.41}}, "effect on the gap of Si": {"bare, it has a deep level in the gap; with the passivant, it is neutral across the gap": ["HSE06", "HISS", "r²SCAN"]}, "lowest_held_charges_as_the_Fermi_level_rises_through_that_gap": {"bare": {"HSE06": ["0", "−1"], "HISS": ["0", "−1"], "TASK": ["0", "−1"], "r²SCAN": ["0", "−1"]}, "passivated": {"HSE06": ["0"], "HISS": ["0"], "r²SCAN": ["0"]}}, "charge_transition_levels_eV": {"bare": {"+1/0": {"HSE06": -0.14, "HISS": -0.06, "TASK": -0.48, "r²SCAN": -0.38}, "0/−1": {"HSE06": 0.95, "HISS": 1.29, "TASK": 0.72, "r²SCAN": 0.69}}, "passivated": "No deep level was found."}, "agreement_of_the_functionals": {"all_give_the_reaction_with_the_elements_one_sign": true, "all_give_one_effect_on_the_gap": true}, "bare_at_mid-gap_in_HSE06": [{"charge": "0", "net_spin_moment_mu_B": 1, "atoms": [{"atom": "Si7", "bonds_angstrom": {"Si17": 2.331, "Si16": 2.35, "Si8": 2.392}, "bond_angles_degrees": [109.7, 110.3, 111.4], "iao_charge": -0.12, "iao_charge_in_the_clean_stack": -0.01}], "largest_move_of_a_host_atom_angstrom": {"within 5 Å": 0.09, "beyond": 0.02}, "hirshfeld_spins": {"Si7": 0.6}, "hyperfine_couplings_MHz": [{"atom": "Si7", "isotope": "Si-29", "isotropic": -285.4, "principal_values": [-432.0, -212.8, -211.3]}, {"atom": "Si28", "isotope": "Si-29", "isotropic": -31.6, "principal_values": [-41.2, -27.4, -26.1]}, {"atom": "Si27", "isotope": "Si-29", "isotropic": -30.4, "principal_values": [-37.9, -27.7, -25.6]}, {"atom": "Si8", "isotope": "Si-29", "isotropic": -6.8, "principal_values": [-12.5, -4.9, -3.1]}], "localised_orbitals": [{"eV": -0.35, "spin": "up", "filling": 1.0, "share_on_the_near_atoms": 0.53, "largest_shares": {"Si7": 0.28, "Si28": 0.04, "Si17": 0.04}}, {"eV": 1.27, "spin": "down", "filling": 0.0, "share_on_the_near_atoms": 0.68, "largest_shares": {"Si7": 0.39}}], "included_correction_for_periodic_images_eV": 0.0}], "passivated_in_HSE06": [{"charge": "0", "net_spin_moment_mu_B": 0, "atoms": [{"atom": "As259", "bonds_angstrom": {"Si17": 2.393, "Si16": 2.417, "Si8": 2.425}, "bond_angles_degrees": [101.0, 101.8, 101.9], "iao_charge": -0.25}], "new_bonds_angstrom": {"Si8–As259": 2.43, "Si16–As259": 2.42, "Si17–As259": 2.39}, "largest_move_of_a_host_atom_angstrom": {"within 5 Å": 0.13, "beyond": 0.05}, "included_correction_for_periodic_images_eV": 0.0, "near_atoms_angstrom": {"As259": [0.0, 0.0, 0.0], "Si17": [-0.81, 1.69, 1.48], "Si16": [0.26, -1.89, 1.49], "Si8": [2.3, 0.71, -0.3], "O235": [2.58, 1.04, -1.86], "O135": [3.34, -0.44, 0.09], "O134": [2.8, 1.96, 0.56], "O209": [1.49, -2.17, -2.25], "O191": [0.78, 0.1, -3.49], "O205": [0.61, 2.57, -2.54], "Si160": [1.6, 1.44, -3.08], "Si27": [2.07, -1.43, 2.91], "Si28": [0.84, 2.34, 3.01], "Si6": [0.49, -3.87, 0.23], "Si4": [-1.65, 3.54, 0.26], "Si23": [-2.78, 1.03, 2.69], "Si25": [-1.64, -2.5, 2.78]}}], "charges_tried_and_not_held_with_the_passivant": {"r²SCAN": {"−1": "an electron lay in the stack's own empty states, wholly or in part", "−2": "an electron lay in the stack's own empty states, wholly or in part"}}, "run_times": ["r²SCAN relaxation in our DFT code, 13 runs (257 to 258 atoms): 66 to 487 s each on 16 vCPUs (AMD EPYC, Intel Xeon).", "search of the defect's forms with the learned potential PET-MAD, 2 runs (257 atoms): 206 to 237 s each on 16 vCPUs (AMD EPYC, Intel Xeon).", "r²SCAN single point with a search for lower states in our DFT code, 5 runs (257 to 258 atoms): 102 to 422 s each on 16 vCPUs (AMD EPYC, Intel Xeon).", "r²SCAN rough single points on the proposed forms in our DFT code, 4 runs (257 atoms): 18 to 289 s each on 16 vCPUs (AMD EPYC, Intel Xeon).", "HSE06 relaxation in our DFT code (258 atoms): 20 s on one H100.", "HSE06 single point with a search for lower states in our DFT code, 3 runs (257 to 258 atoms): 33 to 40 s each on one H200.", "HSE06 relaxation in our DFT code, 4 runs (257 atoms): 246 to 451 s each on 16 vCPUs (AMD EPYC, Intel Xeon).", "HSE06 single point with a search for lower states in our DFT code (257 atoms): 34 s on one H100.", "HISS single point with a search for lower states in our DFT code, 3 runs (257 to 258 atoms): 57 to 60 s each on one H200.", "HISS single point with a search for lower states in our DFT code (257 atoms): 69 s on one H100.", "TASK single point with a search for lower states in our DFT code, 4 runs (257 to 258 atoms): 103 to 197 s each on 16 vCPUs (AMD EPYC).", "HSE06 single point with a search for lower states in our DFT code (257 atoms): 1,866 s on 32 vCPUs (Intel Xeon).", "HISS single point with a search for lower states in our DFT code (257 atoms): 1,131 s on 32 vCPUs (Intel Xeon)."]}